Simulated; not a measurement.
{"formula": "NbCl5", "space_group": "P2_1/c", "property": "relaxed structure and formation energy", "method": {"name": "r²SCAN+rVV10", "program": "dft", "known_error": "On crystals of molecules or chains in our tests, it missed measured formation enthalpies by 0.07 eV per atom and volumes by 3% on average. Its competing phases and elements may have used any of our builds. Put on one zero, their energies agreed within 0.13 meV per atom in nine of ten, but about one magnetic run in fifty ended in another state."}, "notes": ["A learned potential took the relaxation's first steps, and DFT finished it. No distortion of lower symmetry was looked for, except any that an order of spins or orbitals brings, so the crystal may be unstable against one.", "The hull is built from a list of measured and predicted phases of these elements, in the same method. Most of those were relaxed by a learned potential and then loosely by DFT, which in a few left the potential's cell as it was.", "In our tests the cohesive energies of 22 transition metals missed by 0.4 eV per atom on average, and a compound carries its elements' errors in proportion.", "The cohesive energy is relative to free atoms, and not to free molecules.", "A label such as Cl1 counts that element's sites, in the structure's order.", "The formation energy is relative to bcc Nb and Cl₂ molecules.", "Another structure of this formula may hold other molecules, as an isomer does, and then isn't a form of the same compound.", "In a crystal of molecules, the gap in r²SCAN+rVV10 was typically 35 to 45% narrower than by G₀W₀ in our tests."], "structure": {"cell": {"a": 7.785, "b": 10.108, "c": 11.099, "beta": 134.08}, "sites": [["Nb", "4e", 0.2205, 0.1409, 0.166], ["Cl", "4e", 0.0032, 0.6241, 0.2682], ["Cl", "4e", 0.1798, 0.1368, 0.6331], ["Cl", "4e", 0.1803, 0.6125, 0.6398], ["Cl", "4e", 0.3917, 0.1184, 0.0609], ["Cl", "4e", 0.4252, 0.6229, 0.064]], "relaxed_in": "r²SCAN+rVV10", "before_relaxation": {"source": "a measured one from the Crystallography Open Database", "space_group": "P2_1/c", "cell": {"a": 7.785, "b": 10.201, "c": 11.159, "beta": 133.66}, "sites": [["Nb", "4e", 0.2164, 0.1404, 0.1636], ["Cl", "4e", 0.0089, 0.6238, 0.2744], ["Cl", "4e", 0.174, 0.1412, 0.629], ["Cl", "4e", 0.1773, 0.6102, 0.6386], ["Cl", "4e", 0.3906, 0.1174, 0.0632], ["Cl", "4e", 0.4374, 0.6242, 0.0709]]}}, "values": {"formation_energy_eV_per_atom": -1.577, "energy_above_hull_meV_per_atom": 0, "cohesive_energy_eV_per_atom": 3.8, "band_gap_eV": 2.58, "gap_is_direct": false, "least_direct_gap_eV": 2.59, "density_g_per_cm3": 2.86, "volume_Å3_per_atom": 26.14, "magnetic_order": "none", "dimensions_of_bonding": 0, "is_polar": false, "nearest_neighbours_Å": {"Nb–Cl": 2.26}, "neighbours": {"Nb": "6 Cl at 2.26 to 2.57 Å [NbCl₆ octahedron, uneven bonds, angles 78 to 101°]", "Cl1": "1 Nb at 2.32 Å", "Cl2": "1 Nb at 2.26 Å", "Cl3": "2 Nb at 2.57 Å (102° apart)", "Cl4": "1 Nb at 2.31 Å", "Cl5": "1 Nb at 2.26 Å"}, "shortest_distances_of_other_pairs_Å": {"Nb–Nb": 3.98}, "lowest_mixture_of_other_formulas": [{"formula": "NbCl4", "space_group": "C2/m", "share_of_atoms": 0.833, "formation_energy_eV_per_atom": -1.619, "structure_is_from": "the Materials Project"}, {"formula": "Cl2", "space_group": "Cmce", "share_of_atoms": 0.167, "formation_energy_eV_per_atom": -0.207, "structure_is_from": "the Materials Project"}], "energy_above_that_mixture_meV_per_atom": -193}, "measured": ["Measured at an unlisted temperature: a = 7.785 Å, b = 10.201 Å, c = 11.159 Å and β = 133.66° (Acta Crystallographica C 47, 2435, 1991; COD 2020249). The relaxed volume is 2.1% smaller. In the measured cell, the relaxed fractional coordinates put every atom within 0.08 Å of its measured place.", "Measured on NbCl5 (C2/m): band gap 2.7 eV.", "Measured on NbCl5 (monoclinic, C2/m): density 2.75 g/cm³.", "Measured on NbCl5 (C2/m): density 2.75 g/cm³ (given as specific gravity).", "Measured on NbCl5 (C2/m): density 2.75 g/cm³ (298 K).", "Measured on NbCl5 (C2/m): formation enthalpy -797.7 kJ/mol (at 298 K).", "Measured on NbCl5 (monoclinic, C2/m): formation enthalpy -797.5 kJ/mol (298 K).", "Measured: volume 26.72 Å³/atom (diffraction)."], "notes_on_the_results": {"notes": ["Through its 6 Cl, Nb shares an edge with 1 Nb.", "The strongest bonds, judged by their lengths, form separate Nb₂Cl₁₀ groups, and the shortest contact between those is Cl–Cl at 3.44 Å.", "Another structure of this formula, a measured one (COD 8104434) in space group C2/m, lies 2 meV per atom below the crystal, which counts as a tie, and has nearly the same volume.", "No moments survive from a start with parallel spins.", "The band gap is indirect, from a point near k = (0.21, 0.06, −0.67) to a point near k = (0.44, 0.06, −0.31). The least direct gap lies at a point near k = (0.5, 0, −0.42). Here k is in the reciprocal axes of the conventional cell."]}, "run_times": {"relaxation_and_ground_state": ["r²SCAN+rVV10 single point (24 atoms, 16 k-points, spin-polarised): 11 s on 16 vCPUs (AMD EPYC).", "r²SCAN+rVV10 relaxation, 2 runs (24 atoms): 14 s (72 k-points, 2 steps) and 15 s (16 k-points, 8 steps) on 16 vCPUs (AMD EPYC).", "r²SCAN+rVV10 single point with band energies, 3 runs (24 atoms, 16 k-points): from 9 s (bands at 17 k-points) to 16 s (bands at 58 k-points) on 16 vCPUs (AMD EPYC), summing to 36 s.", "Together these used 20 vCPU-minutes."]}}